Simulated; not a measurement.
{"series": "Thermal ALD on ScSi(010) from ScBr3", "what_changes": "the co-reactant", "about": "These values are gathered from the members' own records, and the series may have further members that aren't given here. A pair of members is compared in the methods that have both. The methods disagree on it if two put it in opposite orders, each by more than any stated margin, and it's otherwise too close to tell if one is within that margin. Signs are counted likewise. A percentage is null where the mean size is within the margin. Agreement between methods doesn't show that they're right.", "quantities": [{"quantity": "the lowest temperature at which the film grows, limited or not, in K"}, {"quantity": "the width of the film's window of self-limited growth up to 400 °C, in K (25 for each temperature in it)", "methods_and_checks": ["Our own mean-field simulations of thermal ALD on one face of the film, every 25 °C from 50 to 650 °C, with rate constants from plane-wave DFT: rev-vdW-DF2's structures and vibrations, and each functional's single points. Doses are 10 Pa of the precursor for 2 s and 100 Pa of each co-reactant for 10 s. optB88-vdW is close kin to rev-vdW-DF2, and RPBE has no dispersion, which can give a molecule a false barrier to landing. The model has only the film's own surface and buries free carbon only where a quantity says so, so it can miss the decomposition that ends a real window. It assumes that by-products never return, so that an uphill cycle can run, that a dose of Si or B limits itself, and that just one layer of a compound film can react in a cycle, and mixes freely. It also assumes that H and a co-reactant's own species don't crowd the precursor's, though in DFT's layers they do. Many windows rest on that, so a note gives rev-vdW-DF2's value with shared crowding where it differs. Each cycle has its own list of steps, whose choice can change a carbon-bearing precursor's growth hundreds of times, and decide whether there is any. A full layer can jam, since a step's products need their whole size in it, which can give a false lack of growth. Growth can be very sensitive to those sizes: making one residue 7% smaller cut one cycle's a hundredfold, and giving fragments that differ only in H their own sizes, in place of one, moved some onsets by over 200 K, in several functionals alike. Growth counts as the film's where it's near its composition, the precursor doesn't go on depositing with its residues, and no one foreign solid stays favoured, with over one atom a nm² of its foreign elements on the face, through all the doses (in unlimited growth, the precursor's) of the last cycle, or of most of the last ones where they swing. One usually is after some dose, so a real film may be impure. Growth doesn't count as self-limited where a longer dose of the precursor, or of a co-reactant with Al or Zn, was found to raise the deposit steeply, to several layers. All four functionals put every checked deposition from a halide, a carbonyl or RuO4 too far uphill, by about half of its enthalpy's mean size, so a lack of growth, or etching, may be false even where they agree. This model missed our pass mark against published processes (70% of each outcome right, and temperatures within 50 K, better than guessing their median and 75% in order). So did an earlier version, whose cases guided its changes. It ran at its own doses, on flat faces, and is fitted to no case, but wasn't built blind to any. Growth counted, self-limited or not, at any temperature that the paper tried, unless one foreign solid stayed favoured. The figures are rev-vdW-DF2's. Its new cases are too few for a pass. Of 6 processes that grew the metal, it grew it in 3, but all of those are just old cases with one more dose. In 6 that grew an oxide or a nitride, it grew no metal, but nothing else either. For 7 precursors, its temperatures of decomposition were a mean 219 K from the published ones (42% of the absolute temperature; +162 K with its sign), or 120 K (23%; +40 K) if their carbon can become graphite, against 85 K for guessing their median. Many of the published ones are only upper bounds, and one is disputed. On the old cases, which are no test of the changes, it grew the metal in 19 of the 24 that did (RPBE in 4, and rev-vdW-DF2 in 2 if every adsorbate crowds every other), and wrongly in 3 of the 11 that didn't. It was off by 78 K (16%; +58 K) in 18 lowest reported temperatures of growth, against 47 K for guessing, and by 267 K (50%; +255 K) in 8 of decomposition, or 126 K (24%; +37 K) with graphite, against 86 K. Temperatures outside 50 to 650 °C count as those ends, and without graphite 9 of the 15 precursors didn't decompose below 650 °C. Most of the processes that grew the metal burn the ligands of Ru, Rh or Ir, and none confirms the model's growth from a chloride, or of a silicide or an aluminide. The model also missed our pass mark on published processes for Co, Cu, Ni, Pt, W and four nitrides, with no silicide or aluminide among them. They were listed beforehand, but the model was then changed after runs on closely related cycles, and a few weren't calculated. In rev-vdW-DF2 it grew the metal in 13 of 15 that did (7 if every adsorbate crowds every other, and 4 in RPBE), though two of those were only a Cu precursor's own decomposition. The count stayed at 13 until more of nitrogen's steps were added, which made it 14, but that came after these results had been seen, so the gain is no test. It grew the metal in just 2 of 12 more that had been set aside as poorer tests. It grew a conducting nitride in 2 of 10 that did, and only from 450 °C. Of 28 that gave an oxide, another nitride or nothing, it wrongly grew the conductor in 11 (4 with that crowding), and nothing in 14. With O₂ or O₃ as the only co-reactant, all 12 processes of Co, Cu, Ni and W really gave oxides, but it gave the metal in 7. It was off by a mean 122 K (23% of the absolute temperature; +89 K with its sign) in 11 lowest reported temperatures of growth, most of all on the nitrides, against 79 K for guessing their median. In 11 temperatures of decomposition, many only bounds and none on Cu or Ni, it was off by 264 K (51%; +264 K), or 135 K (26%; +84 K) with graphite, against 66 K. Those figures count as 650 °C the 2 that didn't grow below that, and the 7 that didn't decompose (1 with graphite)."], "members": [{"member": "Si2Cl6 and then H2", "note": "In rev-vdW-DF2 ScBr3's dose is over 10,000 times its vapour pressure at 50 to 325 °C, so it would probably just condense there. The model doesn't let it, so any growth there may be false.", "rev-vdW-DF2": 0.0, "r²SCAN+rVV10": 0.0, "optB88-vdW": 0.0, "RPBE": 0.0}, {"member": "Si2H6", "note": "In rev-vdW-DF2 ScBr3's dose is over 10,000 times its vapour pressure at 50 to 325 °C, so it would probably just condense there. The model doesn't let it, so any growth there may be false.", "rev-vdW-DF2": 0.0, "r²SCAN+rVV10": 0.0, "optB88-vdW": 0.0, "RPBE": 0.0}, {"member": "Si3H8", "note": "In rev-vdW-DF2 ScBr3's dose is over 10,000 times its vapour pressure at 50 to 325 °C, so it would probably just condense there. The model doesn't let it, so any growth there may be false.", "rev-vdW-DF2": 0.0, "r²SCAN+rVV10": 0.0, "optB88-vdW": 0.0, "RPBE": 0.0}, {"member": "SiCl4 and then H2", "note": "In rev-vdW-DF2 ScBr3's dose is over 10,000 times its vapour pressure at 50 to 325 °C, so it would probably just condense there. The model doesn't let it, so any growth there may be false. Near or below the simulated amounts of Cl*, DFT's layers rebuild the face or react, so their saturation is unsure, and a real face may go on reacting.", "rev-vdW-DF2": 0.0, "r²SCAN+rVV10": 0.0, "optB88-vdW": 0.0, "RPBE": 0.0}, {"member": "SiH2Cl2", "note": "In rev-vdW-DF2 ScBr3's dose is over 10,000 times its vapour pressure at 50 to 325 °C, so it would probably just condense there. The model doesn't let it, so any growth there may be false.", "rev-vdW-DF2": 0.0, "r²SCAN+rVV10": 0.0, "optB88-vdW": 0.0, "RPBE": 0.0}, {"member": "SiH2I2", "note": "In rev-vdW-DF2 ScBr3's dose is over 10,000 times its vapour pressure at 50 to 325 °C, so it would probably just condense there. The model doesn't let it, so any growth there may be false.", "rev-vdW-DF2": 0.0, "r²SCAN+rVV10": 0.0, "optB88-vdW": 0.0, "RPBE": 0.0}, {"member": "SiH3CH3", "note": "In rev-vdW-DF2 ScBr3's dose is over 10,000 times its vapour pressure at 50 to 325 °C, so it would probably just condense there. The model doesn't let it, so any growth there may be false.", "rev-vdW-DF2": 0.0, "r²SCAN+rVV10": 0.0, "optB88-vdW": 0.0, "RPBE": 0.0}, {"member": "SiH3Cl", "note": "In rev-vdW-DF2 ScBr3's dose is over 10,000 times its vapour pressure at 50 to 325 °C, so it would probably just condense there. The model doesn't let it, so any growth there may be false.", "rev-vdW-DF2": 0.0, "r²SCAN+rVV10": 0.0, "optB88-vdW": 0.0, "RPBE": 0.0}, {"member": "SiH3N(CH3)2", "note": "In rev-vdW-DF2 ScBr3's dose is over 10,000 times its vapour pressure at 50 to 325 °C, so it would probably just condense there. The model doesn't let it, so any growth there may be false.", "rev-vdW-DF2": 0.0, "r²SCAN+rVV10": 0.0, "optB88-vdW": 0.0, "RPBE": 0.0}, {"member": "SiH4", "note": "In rev-vdW-DF2 ScBr3's dose is over 10,000 times its vapour pressure at 50 to 325 °C, so it would probably just condense there. The model doesn't let it, so any growth there may be false.", "rev-vdW-DF2": 0.0, "r²SCAN+rVV10": 0.0, "optB88-vdW": 0.0, "RPBE": 0.0}, {"member": "SiH4 and then H2", "note": "In rev-vdW-DF2 ScBr3's dose is over 10,000 times its vapour pressure at 50 to 325 °C, so it would probably just condense there. The model doesn't let it, so any growth there may be false.", "rev-vdW-DF2": 0.0, "r²SCAN+rVV10": 0.0, "optB88-vdW": 0.0, "RPBE": 0.0}, {"member": "SiHCl3 and then H2", "note": "With shared crowding, 0 K. At 400 °C rev-vdW-DF2 favours solid Sc5Cl8 after SiHCl3, by 0.17 eV an atom. The model keeps such atoms on top, for another dose to remove, so a real film may be less pure, or that solid. Its outcome depends on steps whose tops weren't found. In rev-vdW-DF2 ScBr3's dose is over 10,000 times its vapour pressure at 50 to 325 °C, so it would probably just condense there. The model doesn't let it, so any growth there may be false. At 375 to 400 °C in optB88-vdW the cycles don't settle, but swing, and their mean is given. Such swings need the model's uniform layer, and may not be real. Near or below the simulated amounts of Cl*, DFT's layers rebuild the face or react, so their saturation is unsure, and a real face may go on reacting.", "optB88-vdW": 0.0}]}]}